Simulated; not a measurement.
{"formula": "BaRhAgSb2", "space_group": "P4/nmm", "property": "plasma frequency and Fermi velocity", "method": {"name": "r²SCAN+rVV10", "program": "The DFT code and BoltzTraP2 26.3.1", "known_error": "In our tests on 28 metals, its plasma frequencies missed the measured ones by 13% in the median and were mostly too high, most of all in the magnets Fe and FeSn, at 1.7 and 2.6 times the measured."}, "notes": ["BoltzTraP2 interpolated the bands from 1365 irreducible k-points. The sums over the Fermi surface are at 300 K, without spin–orbit coupling. The plasma frequency is Drude's, unscreened. All electrons are taken to have one mean free path λ, which isn't calculated. Correlations that make electrons heavier are left out."], "structure": {"origin_choice": 2, "cell": {"a": 4.751, "c": 10.886}, "sites": [["Ba", "2c", 0.25, 0.25, 0.2513], ["Rh", "2c", 0.25, 0.25, 0.6077], ["Ag", "2a", 0.75, 0.25, 0], ["Sb", "2b", 0.75, 0.25, 0.5], ["Sb", "2c", 0.25, 0.25, 0.8503]], "relaxed_in": "r²SCAN+rVV10", "starting_structure": "a calculated one from the Open Quantum Materials Database"}, "values": {"plasma_frequency_eV": 4.27, "rms_fermi_velocity_1e5_m_per_s": 6.58, "resistivity_times_mean_free_path_1e-16_ohm_m2": 18.6, "lowest_plasma_frequency_eV": 2.78, "highest_plasma_frequency_eV": 4.85, "resistivity_times_mean_free_path_along_best_axis_1e-16_ohm_m2": 14.8, "resistivity_times_mean_free_path_along_worst_axis_1e-16_ohm_m2": 37.9}, "ground_state": {"method": "r²SCAN+rVV10", "program": "dft", "energy_above_hull_meV_per_atom": 23, "magnetic_order": "none"}, "notes_on_the_results": {"notes": ["The plasma frequency is 4.85 eV in the ab plane and 2.78 along c, with a root mean square of 4.27. On their own k-mesh, these sums have 0.40 states per eV and atom at the Fermi level.", "The resistivity times λ is 14.8 × 10⁻¹⁶ Ω m² in the ab plane and 37.9 along c, with a harmonic mean of 18.6."]}, "run_times": {"this_property": ["r²SCAN+rVV10 single point with band energies, 10 runs (10 atoms, 192 k-points): from 10 s (bands at 92 k-points) to 27 s (bands at 320 k-points) on 16 vCPUs, summing to 3.3 min.", "BoltzTraP2, band interpolation and Boltzmann transport, 5 runs (10 atoms, 6 bands): from 4 s (228 irreducible k-points) to 15 s (1,365 irreducible k-points) on 4 vCPUs (AMD EPYC), summing to 35 s.", "Together these used 55 vCPU-minutes."]}}